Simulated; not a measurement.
{"material": "amorphous SiO₂/largely crystalline HfO₂ with an oxide layer of 50% Dy and 50% Pa", "family": "dipole layers between amorphous silica and largely crystalline hafnia", "design": {"dopant": "Dy", "codopant": "Pa", "share": 50}, "added_cations_1e14_per_cm2": {"Dy": 3.63, "Pa": 3.63}, "method": "Learned potentials made this structure. NEP89 quenched the two films, and PET-MAD relaxed them, and then, with every mass set to 25 u, melted the middle of the stack at 5000 K, held it at 3200 K for 4.5 ps, cooled it to 1400 K in 9 ps and then to 100 K, and relaxed it. r²SCAN in our DFT code at 500 eV (PAW, Γ point, dipole correction) then relaxed it for up to 12 steps, towards 0.12 eV/Å. Atoms tagged 0 stayed where the potentials put them, and those tagged 2 moved as one body. The undoped stacks' and crystalline oxides' values were calculated beforehand in our DFT code, with the same PAW files. A threshold shift is the vacuum step of a blank, which is the same stack with a layer of HfO₂, less this stack's. The learned potential is poor for open 4f shells, so it melted Y in place of Dy, and only the DFT relaxation tells the two apart. There Dy is trivalent, with its 4f electrons held in the core, so their levels are left out of the gap.", "check_against_measurements": "This method missed its check: for six elements, differences between mean shifts were 0.32 V off, where 0.25 was allowed and predicting no change gives 0.44. That supports a large change's direction, and not its size. The other quantities are unchecked. Measured with Dy alone, in other stacks: about −0.25 V from a 1 nm cap, of which an unknown share reached the interface (Van Elshocht et al., Journal of Vacuum Science and Technology B 27, 209, 2009). No measured shift was compared for Pa.", "limits": "There is no silicon channel, gate metal or fixed charge, and the layer was put at the interface by hand. The potentials have no explicit long-range electrostatics. PET-MAD's energies favour large dipoles more than r²SCAN's do, so it probably exaggerates differences between layers. The slab's free faces can set its gap. The melt's height is fixed by an assumed volume for each oxide, which the added thickness mostly repeats.", "note": "This is one small glass. Its step scatters from glass to glass by 0.6 to 1.2 V, depending on the layer, so only the mean of many is a prediction. A state's shares are as our DFT code divides it among the atoms, and another division would give other shares.", "caution": "Some of these results are doubtful; see the notes after them.", "zero_of_the_shifts": "The blank only adds HfO₂ to HfO₂, which should shift nothing, yet its vacuum step lies 0.26 ± 0.05 V from that of the stack with no layer, for an unknown cause. So the zero of these shifts is unsure by about that much, and those from the blank were mostly more negative than the measured ones. This layer's mean shift is negative from the blank and positive from the stack with no layer, so the calculation doesn't show which way it moves a threshold.", "threshold_shift_of_all_cells_V": {"mean": -0.192, "standard_error": 0.068, "cells": 128, "mean_from_the_stack_with_no_layer": 0.073}, "r2SCAN": {"vacuum_step_hafnia_less_silica_eV": -0.928, "slab_gap_eV": 2.652, "highest_filled_state_shares": {"Si": 0.0, "O": 0.94, "Hf": 0.05, "Dy": 0.0, "Pa": 0.0}, "lowest_empty_state_shares": {"Si": 0.0, "O": 0.12, "Hf": 0.0, "Dy": 0.01, "Pa": 0.86}, "threshold_shift_V": -0.32, "largest_force_left_eV_per_angstrom": 0.828, "dopants": {"Dy": {"effective_coordination_number": 5.47, "oxygen_bond_angstrom": 2.309, "share_of_its_oxygens_on_Si": 0.5, "share_of_its_oxygens_on_Hf": 0.38}, "Pa": {"effective_coordination_number": 5.64, "oxygen_bond_angstrom": 2.195, "share_of_its_oxygens_on_Si": 0.29, "share_of_its_oxygens_on_Hf": 0.57}}, "Si_O_Si_bridges": 42, "oxygens_on_one_Si": 12, "O_O_bonds": 0}, "structure_from_the_learned_potentials": {"cell_angstrom": [10.5, 10.5, 30.0], "elements": "Si O O O O O O Si O Si O O Si O Si Si O O O O O O O Si O Si Si Si O Si O O Si O Si O O O Si Si O O O O O O Si Si O O O O O O Si Si O O O O O Si Si O O O O Si O Si O Si Hf O O Hf O O Hf Hf Hf O O Hf O O Hf O O O O O O Hf Hf O O Hf O O O O O O O O Hf O O Hf O O Hf Hf O O Hf O O O O O O Hf O Hf O O O Hf O O O Hf Hf Hf Hf O O O O O Hf Hf O O O Dy O O Dy O Pa O O Pa Dy Dy O O Pa O O O O O O Pa", "tags": "111010101010111010011001010101100011111010010110000111001101001101000001211112221112221121212212111211121112221221221211222121111212212121212222111111111111111111111111", "positions_angstrom": [[8.354, 3.486, 11.884], [2.832, 10.249, 11.45], [0.668, 8.593, 12.008], [4.388, 4.452, 6.36], [4.308, 6.847, 10.838], [7.135, 4.186, 6.293], [0.894, 2.65, 9.62], [8.097, 5.47, 6.668], [9.777, 2.699, 11.698], [2.338, 1.19, 6.104], [6.397, 1.333, 10.097], [5.652, 2.505, 7.737], [5.586, 7.395, 9.989], [6.941, 6.487, 10.198], [10.256, 10.332, 16.192], [0.326, 8.301, 8.729], [8.528, 8.282, 12.051], [5.387, 7.601, 8.338], [7.51, 8.94, 7.271], [6.992, 0.007, 12.364], [3.897, 8.164, 13.178], [2.685, 3.723, 8.072], [7.8, 0.941, 7.862], [0.57, 1.993, 11.06], [9.202, 10.196, 5.716], [6.264, 1.298, 11.706], [0.176, 9.542, 6.047], [4.048, 6.632, 12.509], [9.549, 5.746, 5.968], [3.249, 1.322, 11.396], [10.175, 6.166, 11.866], [5.148, 8.707, 6.076], [6.307, 1.23, 8.509], [0.181, 9.492, 7.661], [1.401, 9.622, 11.002], [7.184, 2.453, 12.354], [9.699, 8.009, 9.844], [5.379, 5.925, 13.098], [7.355, 5.166, 9.393], [5.132, 10.328, 6.332], [0.282, 8.833, 15.896], [1.743, 5.409, 6.132], [5.978, 4.854, 8.574], [8.636, 3.98, 16.541], [0.517, 6.892, 7.939], [3.407, 1.811, 9.842], [1.61, 1.826, 14.956], [0.481, 6.482, 6.365], [0.49, 7.967, 5.579], [2.345, 2.781, 5.647], [3.814, 0.568, 5.787], [6.098, 8.717, 10.829], [1.612, 8.827, 9.602], [9.133, 0.39, 15.057], [2.765, 4.144, 6.502], [6.256, 7.944, 7.007], [7.886, 4.11, 10.486], [0.876, 1.036, 16.253], [8.501, 5.274, 8.244], [4.694, 1.486, 12.104], [6.557, 0.323, 5.669], [7.849, 10.387, 6.6], [7.047, 8.895, 12.135], [9.447, 10.254, 17.589], [1.267, 0.123, 5.475], [0.374, 0.401, 10.862], [5.297, 0.058, 7.958], [2.272, 2.344, 8.818], [1.971, 1.234, 7.688], [5.749, 4.013, 7.183], [7.004, 6.656, 6.388], [9.91, 7.666, 11.448], [9.972, 2.297, 24.09], [0.455, 2.878, 14.414], [2.716, 5.832, 12.994], [6.053, 5.866, 20.445], [1.937, 7.577, 20.891], [3.574, 4.045, 24.517], [2.131, 7.544, 22.995], [4.722, 5.794, 24.083], [0.552, 5.918, 20.255], [4.179, 9.624, 19.5], [10.06, 5.854, 18.164], [9.97, 5.796, 24.098], [5.972, 5.795, 22.498], [6.014, 0.544, 24.464], [0.386, 2.263, 20.32], [7.176, 4.102, 20.867], [8.822, 7.547, 24.525], [1.694, 9.229, 18.798], [8.825, 0.553, 24.525], [1.785, 0.573, 20.786], [8.823, 4.045, 24.52], [4.721, 9.291, 24.088], [0.407, 9.277, 20.428], [0.721, 9.289, 22.513], [4.179, 1.954, 19.473], [6.343, 7.325, 17.311], [1.407, 5.787, 15.704], [0.765, 4.048, 24.463], [2.96, 7.942, 15.864], [9.96, 7.576, 20.281], [6.958, 2.474, 18.759], [3.249, 9.293, 22.701], [7.158, 7.544, 20.942], [4.689, 7.379, 20.482], [3.162, 7.736, 19.219], [8.501, 2.297, 22.701], [0.765, 0.546, 24.463], [7.387, 7.546, 22.991], [6.814, 0.584, 20.684], [3.574, 7.544, 24.516], [9.972, 9.295, 24.1], [3.076, 3.885, 19.138], [8.5, 9.298, 22.714], [3.246, 5.794, 22.7], [8.092, 0.61, 18.754], [0.728, 2.295, 22.508], [1.865, 3.938, 20.852], [7.04, 5.896, 18.666], [0.72, 5.799, 22.511], [3.252, 2.293, 22.706], [6.015, 4.051, 24.463], [5.857, 2.518, 20.402], [3.574, 0.542, 24.519], [2.838, 0.523, 18.842], [6.674, 8.356, 13.636], [9.497, 6.262, 14.756], [4.699, 4.327, 20.245], [7.388, 0.547, 22.997], [9.659, 0.361, 20.304], [8.499, 5.797, 22.71], [6.014, 7.541, 24.459], [5.955, 9.13, 20.386], [7.385, 4.047, 22.991], [10.398, 6.875, 16.329], [4.72, 2.294, 24.096], [3.653, 0.577, 16.981], [5.974, 2.301, 22.513], [1.722, 2.325, 18.791], [0.764, 7.546, 24.473], [5.975, 9.29, 22.506], [2.136, 4.044, 22.99], [2.137, 0.543, 22.992], [6.974, 0.803, 16.858], [5.439, 8.852, 16.197], [5.962, 6.032, 15.893], [3.65, 5.796, 15.977], [9.507, 2.27, 18.737], [7.003, 9.216, 18.715], [0.669, 5.197, 13.596], [1.962, 2.202, 11.938], [4.937, 2.147, 16.208], [8.53, 4.311, 13.26], [6.348, 3.057, 15.208], [8.58, 4.207, 18.541], [8.696, 2.685, 14.899], [7.246, 6.142, 14.156], [7.95, 7.977, 16.201], [4.009, 3.987, 17.335], [3.546, 9.475, 14.811], [9.902, 4.206, 20.353], [2.2, 5.819, 18.973], [2.112, 0.482, 14.136], [2.995, 2.647, 15.219], [4.406, 6.922, 17.864], [5.289, 0.46, 14.697], [7.11, 9.809, 15.365]]}, "structure_after_r2SCAN": {"cell_angstrom": [10.5, 10.5, 30.0], "elements": "Si O O O O O O Si O Si O O Si O Si Si O O O O O O O Si O Si Si Si O Si O O Si O Si O O O Si Si O O O O O O Si Si O O O O O O Si Si O O O O O Si Si O O O O Si O Si O Si Hf O O Hf O O Hf Hf Hf O O Hf O O Hf O O O O O O Hf Hf O O Hf O O O O O O O O Hf O O Hf O O Hf Hf O O Hf O O O O O O Hf O Hf O O O Hf O O O Hf Hf Hf Hf O O O O O Hf Hf O O O Dy O O Dy O Pa O O Pa Dy Dy O O Pa O O O O O O Pa", "tags": "111010101010111010011001010101100011111010010110000111001101001101000001211112221112221121212212111211121112221221221211222121111212212121212222111111111111111111111111", "positions_angstrom": [[8.357, 3.483, 11.857], [2.829, 10.248, 11.504], [0.656, 8.572, 11.982], [4.388, 4.452, 6.36], [4.233, 7.024, 10.878], [7.135, 4.186, 6.293], [0.885, 2.655, 9.595], [8.097, 5.47, 6.668], [9.755, 2.683, 11.642], [2.338, 1.19, 6.104], [6.432, 1.333, 10.094], [5.652, 2.505, 7.737], [5.547, 7.434, 9.983], [6.867, 6.477, 10.228], [10.121, 10.526, 16.187], [0.326, 8.301, 8.729], [8.544, 8.449, 11.952], [5.387, 7.601, 8.338], [7.51, 8.94, 7.271], [6.91, 0.024, 12.387], [3.72, 8.006, 13.563], [2.685, 3.723, 8.072], [7.8, 0.941, 7.862], [0.557, 1.988, 11.025], [9.202, 10.196, 5.716], [6.238, 1.343, 11.688], [0.176, 9.542, 6.047], [3.937, 6.664, 12.51], [9.549, 5.746, 5.968], [3.223, 1.334, 11.376], [10.096, 6.174, 11.666], [5.148, 8.707, 6.076], [6.307, 1.23, 8.509], [0.181, 9.492, 7.661], [1.404, 9.613, 11.001], [7.19, 2.452, 12.366], [9.658, 8.074, 9.79], [5.249, 5.887, 13.017], [7.345, 5.179, 9.397], [5.132, 10.328, 6.332], [0.204, 9.095, 15.762], [1.743, 5.409, 6.132], [5.978, 4.854, 8.574], [8.162, 4.733, 16.037], [0.517, 6.892, 7.939], [3.398, 1.775, 9.819], [1.411, 1.997, 14.875], [0.481, 6.482, 6.365], [0.49, 7.967, 5.579], [2.345, 2.781, 5.647], [3.814, 0.568, 5.787], [6.103, 8.792, 10.72], [1.623, 8.814, 9.603], [9.115, 0.572, 14.986], [2.765, 4.144, 6.502], [6.256, 7.944, 7.007], [7.849, 4.093, 10.469], [0.831, 1.199, 16.303], [8.501, 5.274, 8.244], [4.675, 1.566, 12.025], [6.557, 0.323, 5.669], [7.849, 10.387, 6.6], [7.026, 8.903, 12.041], [9.301, 10.512, 17.6], [1.267, 0.123, 5.475], [0.388, 0.393, 10.832], [5.297, 0.058, 7.958], [2.272, 2.344, 8.818], [1.971, 1.234, 7.688], [5.749, 4.013, 7.183], [7.004, 6.656, 6.388], [9.866, 7.707, 11.384], [9.391, 2.929, 23.463], [0.195, 2.995, 14.438], [2.608, 5.833, 12.95], [5.327, 6.562, 19.795], [1.335, 8.203, 20.242], [2.993, 4.678, 23.89], [1.551, 8.176, 22.368], [4.142, 6.426, 23.456], [0.09, 6.517, 19.672], [3.656, 10.267, 18.92], [9.687, 6.271, 17.748], [9.389, 6.428, 23.472], [5.391, 6.427, 21.871], [5.433, 1.176, 23.838], [-0.108, 2.865, 19.746], [6.587, 4.664, 20.214], [8.242, 8.179, 23.899], [1.237, 9.813, 18.253], [8.245, 1.185, 23.898], [1.275, 1.22, 20.131], [8.242, 4.677, 23.894], [4.14, 9.923, 23.462], [-0.191, 9.857, 19.73], [0.141, 9.921, 21.887], [3.708, 2.555, 18.661], [6.274, 7.858, 17.062], [1.193, 6.169, 15.383], [0.184, 4.68, 23.836], [2.868, 8.397, 16.326], [9.4, 8.154, 19.656], [6.389, 2.972, 18.109], [2.669, 9.925, 22.074], [6.546, 8.171, 20.303], [4.001, 8.123, 20.262], [2.741, 8.343, 18.655], [7.92, 2.929, 22.074], [0.185, 1.178, 23.836], [6.806, 8.178, 22.365], [6.293, 1.206, 20.11], [2.993, 8.176, 23.889], [9.392, 9.927, 23.474], [2.579, 4.503, 18.502], [7.92, 9.93, 22.087], [2.665, 6.426, 22.073], [7.666, 1.134, 18.34], [0.148, 2.927, 21.881], [1.335, 4.595, 20.227], [6.889, 6.466, 18.388], [0.139, 6.431, 21.885], [2.672, 2.925, 22.08], [5.434, 4.683, 23.837], [5.287, 3.12, 19.798], [2.994, 1.174, 23.893], [2.24, 1.116, 18.201], [6.592, 8.324, 13.484], [9.306, 6.62, 14.331], [4.112, 4.866, 19.737], [6.807, 1.179, 22.37], [9.117, 1.096, 19.908], [7.918, 6.429, 22.084], [5.433, 8.173, 23.832], [5.356, 9.756, 19.836], [6.804, 4.679, 22.365], [10.118, 7.205, 15.959], [4.14, 2.926, 23.469], [3.489, 0.872, 16.525], [5.394, 2.933, 21.886], [1.223, 2.995, 18.195], [0.183, 8.178, 23.846], [5.394, 9.922, 21.88], [1.555, 4.676, 22.364], [1.556, 1.175, 22.366], [7.044, 1.365, 16.241], [5.328, 9.206, 15.83], [5.724, 6.519, 15.758], [3.437, 6.35, 15.437], [9.025, 2.813, 18.025], [6.566, 9.873, 18.184], [0.448, 5.285, 13.464], [1.941, 2.215, 11.907], [4.736, 2.631, 15.996], [8.534, 4.336, 13.203], [6.034, 3.57, 14.883], [8.049, 4.72, 18.134], [8.436, 2.878, 15.004], [7.077, 6.012, 14.164], [7.902, 8.47, 15.952], [3.717, 4.574, 16.788], [3.404, 9.789, 14.873], [9.369, 4.716, 19.835], [1.815, 6.443, 18.38], [1.863, 0.616, 14.102], [2.773, 2.867, 15.015], [4.539, 7.37, 18.061], [5.109, 0.737, 14.47], [6.995, 10.137, 14.908]]}, "notes_on_the_results": {"known_limit": "Where our DFT code holds a lanthanide's 4f shell in the core, it uses pslibrary's PAW files with an added f projector. That projector was set by agreement with VASP, so a repeat in VASP isn't wholly independent. "}, "run_times": ["melt and quench of 2 cells with the learned potential PET-MAD, 64 runs (168 atoms): 2,068 to 5,717 s each on 4 vCPUs (AMD EPYC, Intel Xeon).", "r²SCAN relaxation in our DFT code, 128 runs (168 atoms): 324 to 1,745 s each on 16 vCPUs (AMD EPYC, Intel Xeon).", "HSE06 single point in our DFT code, 4 runs (168 atoms): 558 to 1,203 s each on 16 vCPUs (AMD EPYC, Intel Xeon)."]}